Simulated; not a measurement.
{"material": "amorphous Mg₀.₇Hf₀.₃O₁.₃ on monolayer MoS₂", "family": "amorphous insulators on monolayer channels", "design": {"channel": "MoS2", "host": "Mg", "guest": "Hf", "share": 0.3, "nitrogen": 0}, "what": "one cell of amorphous Mg₀.₇Hf₀.₃O₁.₃", "formula": "Hf15Mg35O65", "method": "Quenched from the melt with the learned potential PET-MAD, which also gave the vibrations, and relaxed with its cell in r²SCAN (our DFT code). The gap with vibrations is from one snapshot, so its difference from the gap at rest is noisy. A gap is at Γ. It passes over one filled level for every 20 anions, and up to as many empty ones that are spread over fewer than ten atoms. The optical permittivity is from r²SCAN in VASP.", "check_against_measurements": {"summary": "This method failed its check, against 20 barriers for holes by photoemission on MoS₂ and WS₂ of one or more layers. A change of insulator was 1.31 eV off (root mean square), where 0.5 was allowed and predicting no change gives 1.28. The values were 1.0 eV off, and the worst, one each of TiO₂ and ZnO, 2.5 eV. Three changes of channel on silica were 0.95 eV off, against 0.57. Six conduction edges by internal photoemission were from 0.4 eV too low to 1.4 eV too high. These figures are from before hydrogen was tethered to the anions in the melt. The channel's gap, which the barrier for electrons subtracts, is unchecked, as are the density, the permittivity and the bonds.", "properties": {}}, "caveats": ["By our own rule, a cell is partly crystallised if its cations' strongest Bragg peak is over half a perfect crystal's. Glassy ones have 0.15 to 0.4 of it, and some lie between.", "The hybrid's gaps of these glasses can miss those of real films by about 2 eV either way. Silica's is 9.9 eV against a measured 8.9 (Afanas'ev and Stesmans, 2000)."], "quench_ps": 14.4, "partly_crystallised": false, "density_g_cm3": 5.468, "optical_permittivity_zz": 3.293, "gap_ev": {"r2scan": 4.04, "hse06": 5.025, "dielectric_dependent_pbe0": 6.263, "dielectric_dependent_pbe0_with_vibrations": 5.933}, "cations": {"Hf": {"anions_around": 6.2, "median_bond_angstrom": 2.107}, "Mg": {"anions_around": 4.857, "median_bond_angstrom": 2.033}}, "largest_force_left_ev_angstrom": 0.044, "structure_from_learned_potential": {"lattice_angstrom": [[11.151, 0.0, 0.0], [0.0, 11.151, 0.0], [0.0, 0.0, 11.151]], "sites_fractional": [["Hf", 0.8069, 0.2465, 0.1342], ["O", 0.7639, 0.6124, 0.0093], ["O", 0.0075, 0.5638, 0.2661], ["O", 0.4052, 0.0467, 0.7563], ["O", 0.5069, 0.5249, 0.2749], ["O", 0.6803, 0.3814, 0.1789], ["Hf", 0.9298, 0.6497, 0.104], ["Hf", 0.6373, 0.5499, 0.1318], ["O", 0.6179, 0.8879, 0.6609], ["Mg", 0.8316, 0.7962, 0.4636], ["O", 0.6986, 0.8798, 0.9132], ["O", 0.7795, 0.6103, 0.239], ["Mg", 0.3331, 0.6672, 0.4623], ["Mg", 0.1847, 0.7594, 0.6398], ["Mg", 0.6683, 0.0722, 0.3075], ["O", 0.6238, 0.1623, 0.1483], ["O", 0.5085, 0.0038, 0.3167], ["Mg", 0.705, 0.7887, 0.0614], ["Mg", 0.5512, 0.9595, 0.81], ["O", 0.5113, 0.302, 0.6261], ["Mg", 0.4452, 0.5833, 0.9049], ["Hf", 0.3374, 0.4108, 0.2889], ["O", 0.823, 0.7526, 0.7355], ["O", 0.3572, 0.8527, 0.1853], ["Hf", 0.5406, 0.4769, 0.6404], ["Mg", 0.1967, 0.5807, 0.1146], ["O", 0.8768, 0.8238, 0.0667], ["O", 0.8658, 0.1868, 0.6051], ["O", 0.0523, 0.1108, 0.4622], ["O", 0.2711, 0.5911, 0.2978], ["O", 0.3467, 0.6406, 0.0431], ["O", 0.9803, 0.2059, 0.8194], ["Mg", 0.6564, 0.025, 0.0394], ["O", 0.8353, 0.0811, 0.0193], ["Mg", 0.3385, 0.0592, 0.9146], ["Mg", 0.832, 0.5984, 0.6639], ["O", 0.488, 0.6098, 0.5361], ["O", 0.7052, 0.9265, 0.1851], ["O", 0.8595, 0.0074, 0.7605], ["Mg", 0.129, 0.7934, 0.9372], ["Hf", 0.2884, 0.3144, 0.0097], ["O", 0.1683, 0.1381, 0.6854], ["Mg", 0.9137, 0.2178, 0.4227], ["O", 0.1067, 0.4167, 0.6943], ["O", 0.4959, 0.75, 0.8667], ["O", 0.4471, 0.7677, 0.3707], ["Mg", 0.7361, 0.4723, 0.8888], ["Hf", 0.3483, 0.9322, 0.3736], ["O", 0.2074, 0.4235, 0.8943], ["O", 0.9432, 0.8381, 0.3235], ["Hf", 0.8914, 0.9533, 0.1976], ["Mg", 0.5829, 0.8449, 0.2821], ["Mg", 0.1006, 0.7145, 0.3019], ["Mg", 0.6511, 0.745, 0.7784], ["O", 0.3409, 0.0774, 0.4904], ["Hf", 0.0471, 0.5336, 0.8568], ["O", 0.7415, 0.3018, 0.959], ["O", 0.2086, 0.4055, 0.1539], ["Mg", 0.2513, 0.5249, 0.7123], ["Mg", 0.1212, 0.449, 0.5137], ["Hf", 0.0074, 0.0663, 0.6541], ["O", 0.2186, 0.3466, 0.4042], ["Mg", 0.6042, 0.3735, 0.3353], ["O", 0.954, 0.3931, 0.4971], ["O", 0.8731, 0.9536, 0.5318], ["O", 0.6518, 0.1172, 0.4792], ["O", 0.6684, 0.5561, 0.7367], ["O", 0.1051, 0.9127, 0.6165], ["O", 0.18, 0.8618, 0.3516], ["O", 0.8377, 0.1143, 0.275], ["O", 0.6913, 0.472, 0.4503], ["O", 0.8883, 0.635, 0.5025], ["O", 0.2623, 0.9034, 0.9698], ["O", 0.5617, 0.7263, 0.1368], ["O", 0.5655, 0.4797, 0.9816], ["Mg", 0.5666, 0.3029, 0.0353], ["Mg", 0.0326, 0.3931, 0.1793], ["O", 0.17, 0.6617, 0.797], ["Mg", 0.4968, 0.1995, 0.7654], ["Mg", 0.0445, 0.9345, 0.4432], ["Mg", 0.5214, 0.8033, 0.5411], ["O", 0.2794, 0.0767, 0.2596], ["O", 0.4136, 0.5027, 0.7554], ["Mg", 0.2107, 0.1672, 0.4078], ["Mg", 0.2817, 0.0055, 0.6387], ["O", 0.0221, 0.5065, 0.0349], ["O", 0.4923, 0.9853, 0.9858], ["O", 0.3385, 0.8374, 0.5589], ["O", 0.6654, 0.7815, 0.4268], ["O", 0.049, 0.0121, 0.1352], ["O", 0.1994, 0.1697, 0.955], ["O", 0.6502, 0.1139, 0.7707], ["O", 0.4308, 0.2477, 0.9204], ["Hf", 0.0234, 0.1074, 0.9812], ["Mg", 0.4866, 0.1792, 0.4999], ["O", 0.9817, 0.2575, 0.0783], ["O", 0.4118, 0.3109, 0.1442], ["Mg", 0.6029, 0.621, 0.4024], ["O", 0.1031, 0.7323, 0.12], ["Hf", 0.7323, 0.0345, 0.6156], ["O", 0.4606, 0.2841, 0.3621], ["Mg", 0.4435, 0.1492, 0.2285], ["Hf", 0.8758, 0.8573, 0.8656], ["Mg", 0.9378, 0.3395, 0.6683], ["Hf", 0.8648, 0.505, 0.3808], ["O", 0.8896, 0.3436, 0.2776], ["O", 0.205, 0.601, 0.5561], ["O", 0.8911, 0.4756, 0.7808], ["O", 0.9766, 0.6939, 0.9146], ["Hf", 0.4132, 0.8227, 0.0151], ["Mg", 0.4036, 0.6798, 0.2212], ["O", 0.0362, 0.9435, 0.8928], ["Mg", 0.2016, 0.9346, 0.1666], ["Mg", 0.148, 0.2706, 0.7894], ["Mg", 0.7995, 0.1675, 0.8489]]}, "structure_after_r2scan": {"lattice_angstrom": [[11.359, -0.052, 0.203], [-0.052, 11.008, 0.033], [0.203, 0.033, 11.097]], "sites_fractional": [["Hf", 0.8057, 0.2477, 0.1338], ["O", 0.7682, 0.6114, 0.0103], ["O", 0.0055, 0.5653, 0.2661], ["O", 0.4096, 0.0458, 0.7545], ["O", 0.5072, 0.5229, 0.2771], ["O", 0.6817, 0.3801, 0.1832], ["Hf", 0.9306, 0.6499, 0.1041], ["Hf", 0.6392, 0.548, 0.133], ["O", 0.6201, 0.8869, 0.6608], ["Mg", 0.8232, 0.7982, 0.4588], ["O", 0.7012, 0.8796, 0.9159], ["O", 0.7791, 0.6099, 0.2399], ["Mg", 0.3349, 0.6614, 0.4626], ["Mg", 0.1823, 0.7589, 0.6373], ["Mg", 0.6649, 0.0709, 0.3084], ["O", 0.6234, 0.1607, 0.1469], ["O", 0.5051, 0.0039, 0.3186], ["Mg", 0.7085, 0.7872, 0.0644], ["Mg", 0.551, 0.9571, 0.8118], ["O", 0.5123, 0.3018, 0.6212], ["Mg", 0.4543, 0.5826, 0.9043], ["Hf", 0.3373, 0.4071, 0.2864], ["O", 0.825, 0.752, 0.7377], ["O", 0.3532, 0.8494, 0.1858], ["Hf", 0.5458, 0.4775, 0.6381], ["Mg", 0.199, 0.5832, 0.1196], ["O", 0.8774, 0.8244, 0.0661], ["O", 0.8649, 0.1888, 0.6096], ["O", 0.0507, 0.1133, 0.4652], ["O", 0.2738, 0.5864, 0.2977], ["O", 0.351, 0.6362, 0.0438], ["O", 0.9832, 0.207, 0.8181], ["Mg", 0.6565, 0.0229, 0.0378], ["O", 0.8387, 0.0789, 0.0209], ["Mg", 0.3424, 0.0634, 0.9159], ["Mg", 0.8341, 0.5983, 0.6637], ["O", 0.4865, 0.61, 0.5379], ["O", 0.7054, 0.9264, 0.1862], ["O", 0.8588, 0.0074, 0.7602], ["Mg", 0.1277, 0.7985, 0.9347], ["Hf", 0.2906, 0.3185, 0.0056], ["O", 0.1698, 0.1323, 0.6883], ["Mg", 0.9129, 0.2186, 0.4254], ["O", 0.1073, 0.4159, 0.6943], ["O", 0.4995, 0.7534, 0.8654], ["O", 0.4445, 0.7666, 0.3702], ["Mg", 0.7402, 0.474, 0.8883], ["Hf", 0.3437, 0.9297, 0.373], ["O", 0.209, 0.4247, 0.8901], ["O", 0.9407, 0.8389, 0.319], ["Hf", 0.8888, 0.9562, 0.1949], ["Mg", 0.5795, 0.845, 0.2814], ["Mg", 0.0895, 0.7208, 0.3017], ["Mg", 0.6554, 0.7467, 0.7779], ["O", 0.3364, 0.0768, 0.4896], ["Hf", 0.048, 0.534, 0.856], ["O", 0.7442, 0.3014, 0.9586], ["O", 0.2079, 0.4026, 0.1533], ["Mg", 0.2566, 0.5244, 0.7161], ["Mg", 0.1215, 0.4498, 0.5137], ["Hf", 0.0099, 0.0647, 0.6567], ["O", 0.2194, 0.3447, 0.4064], ["Mg", 0.6009, 0.3719, 0.3411], ["O", 0.9543, 0.3974, 0.4982], ["O", 0.8683, 0.9549, 0.5268], ["O", 0.649, 0.1163, 0.4813], ["O", 0.6703, 0.5545, 0.7356], ["O", 0.0938, 0.9067, 0.6149], ["O", 0.1748, 0.8629, 0.3541], ["O", 0.8334, 0.1149, 0.276], ["O", 0.6866, 0.4725, 0.4543], ["O", 0.8842, 0.6391, 0.4996], ["O", 0.2631, 0.9046, 0.969], ["O", 0.5625, 0.7251, 0.1369], ["O", 0.5711, 0.4799, 0.9826], ["Mg", 0.5673, 0.3007, 0.0334], ["Mg", 0.0327, 0.3918, 0.1787], ["O", 0.1718, 0.6642, 0.7971], ["Mg", 0.5022, 0.199, 0.763], ["Mg", 0.0365, 0.9349, 0.4431], ["Mg", 0.5179, 0.8057, 0.5439], ["O", 0.28, 0.0761, 0.2581], ["O", 0.4176, 0.5021, 0.7563], ["Mg", 0.21, 0.1653, 0.4092], ["Mg", 0.286, 0.0055, 0.6427], ["O", 0.0224, 0.5058, 0.0348], ["O", 0.492, 0.9866, 0.988], ["O", 0.3349, 0.8382, 0.5612], ["O", 0.6604, 0.7843, 0.4248], ["O", 0.0488, 0.0126, 0.1339], ["O", 0.2002, 0.1727, 0.9555], ["O", 0.6524, 0.1143, 0.7757], ["O", 0.4324, 0.2468, 0.9183], ["Hf", 0.0251, 0.1099, 0.9798], ["Mg", 0.4829, 0.1747, 0.498], ["O", 0.9786, 0.2593, 0.0767], ["O", 0.4106, 0.3107, 0.1398], ["Mg", 0.601, 0.6218, 0.4008], ["O", 0.1037, 0.7348, 0.1187], ["Hf", 0.7339, 0.038, 0.6159], ["O", 0.4579, 0.2809, 0.3598], ["Mg", 0.4444, 0.1481, 0.2258], ["Hf", 0.8769, 0.8573, 0.8656], ["Mg", 0.9414, 0.3406, 0.6717], ["Hf", 0.8618, 0.505, 0.3817], ["O", 0.8872, 0.3442, 0.2793], ["O", 0.2066, 0.599, 0.5582], ["O", 0.8943, 0.4791, 0.7814], ["O", 0.9786, 0.6956, 0.9137], ["Hf", 0.4095, 0.8226, 0.0145], ["Mg", 0.4063, 0.6762, 0.2208], ["O", 0.0365, 0.9475, 0.8855], ["Mg", 0.1994, 0.9349, 0.1665], ["Mg", 0.1513, 0.2705, 0.7879], ["Mg", 0.8029, 0.1663, 0.8484]]}, "run_times": ["r²SCAN and HSE06 on the channel in our DFT code, 2 runs (3 to 12 atoms): 8 to 30 s each on 16 vCPUs (AMD EPYC, Intel Xeon).", "melt, quench and vibrations of the glass with PET-MAD, 6 runs (115 atoms): 2,476 to 5,601 s each on 4 vCPUs (AMD EPYC).", "r²SCAN relaxation of the glass in our DFT code, 6 runs (115 atoms): 113 to 581 s each on 16 vCPUs (AMD EPYC, Intel Xeon).", "levels of the glass in our DFT code, once with HSE06 and twice with dielectric-dependent PBE0, 6 runs (115 atoms): 352 to 670 s each on 16 vCPUs (AMD EPYC, Intel Xeon).", "melt and quench of the film with PET-MAD, 16 runs (141 atoms): 2,370 to 2,700 s each on 4 vCPUs (AMD EPYC).", "relaxation of the sheet on the film with PET-MAD and D3, 16 runs (177 atoms): 572 to 743 s each on 4 vCPUs (AMD EPYC).", "r²SCAN+rVV10 relaxation of the stack in our DFT code, 16 runs (177 atoms): 87 to 175 s each on 16 vCPUs (AMD EPYC, Intel Xeon)."]}